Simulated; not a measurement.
{"formula": "Ta2NbMoS8", "space_group": "Pmm2", "property": "electric field gradients and quadrupole couplings", "method": {"name": "r²SCAN+rVV10", "program": "dft", "known_error": "In our tests on 74 crystals, none a known magnet or with a U, 83 quadrupole couplings lay typically 10% from the measured ones, but small ones can be far off, and in four salts with nearly degenerate d orbitals Fe's Mössbauer splittings were mostly 1.6 to 3 times too large."}, "notes": ["The gradients are for atoms at rest. Vzz is the tensor's principal value of largest size. A coupling is the size of eQVzz/h, for the isotope's tabulated quadrupole moment Q (Stone, IAEA, INDC(NDS)-0833, 2021). A site's number counts its element's sites in the structure's order.", "Spin–orbit coupling is left out, which can move the gradients at and beside Ta. In our tests it moved some heavy elements' by next to nothing, and Bi's in Bi₂Se₃ by over half.", "The gradients are those of the magnetic state, whose order, uneven filling of the orbitals or slight distortion can give a site a gradient or an asymmetry that the structure's symmetry forbids. Where it makes a site's atoms differ, the largest is given. An NQR line leaves out the hyperfine field of that order, which would split it.", "The remaining notes are on the crystal's structure and ground state.", "r²SCAN+rVV10 can give a metal moments that are too large, or that the real one lacks, and can choose the wrong order."], "structure": {"cell": {"a": 3.296, "b": 12.331, "c": 5.713}, "sites": [["Ta", "1a", 0, 0, 0], ["Ta", "1b", 0, 0.5, 0.3325], ["Nb", "1c", 0.5, 0, 0.4964], ["Mo", "1d", 0.5, 0.5, 0.8268], ["S", "2g", 0, 0.128, 0.3282], ["S", "2g", 0, 0.3769, 0.9917], ["S", "2h", 0.5, 0.1266, 0.8318], ["S", "2h", 0.5, 0.3748, 0.4986]], "relaxed_in": "r²SCAN+rVV10", "starting_structure": "a calculated one, made by putting other elements into a structure from the Materials Project or the Crystallography Open Database and relaxing it with the learned potential PET-OMat"}, "values": {"sites": {"Ta1": {"Vzz_1e21_V_per_m2": -18.5, "asymmetry": 0.04, "isotope": "181Ta", "quadrupole_coupling_size_MHz": 1418, "highest_NQR_line_MHz": 304}, "Ta2": {"Vzz_1e21_V_per_m2": -16.1, "asymmetry": 0.15, "isotope": "181Ta", "quadrupole_coupling_size_MHz": 1233, "highest_NQR_line_MHz": 264}, "Nb": {"Vzz_1e21_V_per_m2": -7.57, "asymmetry": 0.14, "Vzz_axis": "along b", "isotope": "93Nb", "quadrupole_coupling_size_MHz": 58.5, "highest_NQR_line_MHz": 9.74}, "Mo": {"Vzz_1e21_V_per_m2": -7.34, "asymmetry": 0.08, "isotope": "95Mo", "quadrupole_coupling_size_MHz": 3.91, "highest_NQR_line_MHz": 1.17}, "S1": {"Vzz_1e21_V_per_m2": -3.35, "asymmetry": 0.19, "isotope": "33S", "quadrupole_coupling_size_MHz": 5.62, "highest_NQR_line_MHz": 2.83}, "S2": {"Vzz_1e21_V_per_m2": -5.95, "asymmetry": 0.6, "isotope": "33S", "quadrupole_coupling_size_MHz": 9.98, "highest_NQR_line_MHz": 5.28}, "S3": {"Vzz_1e21_V_per_m2": -2.98, "asymmetry": 0.16, "isotope": "33S", "quadrupole_coupling_size_MHz": 5.0, "highest_NQR_line_MHz": 2.51}, "S4": {"Vzz_1e21_V_per_m2": 4.29, "asymmetry": 0.79, "isotope": "33S", "quadrupole_coupling_size_MHz": 7.2, "highest_NQR_line_MHz": 3.96}}}, "ground_state": {"method": "r²SCAN+rVV10", "program": "dft", "energy_above_hull_meV_per_atom": 9, "magnetic_order": "antiferromagnetic"}, "notes_on_the_results": {"notes": ["By Löwdin's projections, Nb's d orbitals hold 4.02 electrons, and dxy + dx²−y² − (dxz + dyz)/2 − dz² is 0.00, with z along the axis of Vzz. These counts move charge from anions to cations, so they compare only between sites with like neighbours, and to about 0.03 electron. A positive imbalance makes Vzz more positive, but uneven p orbitals, which aren't counted, often outweigh it.", "At Ta1, Ta2, Mo, S1, S2, S3 and S4, a coarser mesh of k-points may change the gradient by up to a quarter, or by 0.04 × 10²¹ V/m² where it is small."]}, "run_times": {"this_property": ["r²SCAN+rVV10 single point with electric field gradients, 2 runs (24 atoms, spin-polarised): 3.2 min (416 k-points) and 3.7 min (198 k-points) on 16 vCPUs (AMD EPYC).", "r²SCAN+rVV10 single point (24 atoms, 198 k-points, spin-polarised): 2.9 min on 16 vCPUs (AMD EPYC).", "Together these used 2.6 vCPU-hours."]}}